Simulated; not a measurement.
{"formula": "KAlSiO4", "space_group": "P31c", "property": "surface energy and band edges", "of": {"face": "(1 1 -2 0)", "terminations": ["O, with O at 0.33 Å and KAlSiO at 0.93 Å beneath it as cut", "O, with KAlSiO at 1.53 Å beneath it as cut"]}, "method": {"name": "r²SCAN on a slab, with HSE06 for the band edges that are marked so", "program": "dft", "known_error": "In our tests on ten faces, ionisation energies were on average 0.4 eV off in HSE06 and 0.8 in r²SCAN, and up to 1.1 and 1.7 too low (MgO), and seven faces' affinities 0.3 and 0.4 eV off on average, and up to 0.9 and 1.2; the surface energy is untested."}, "notes": ["The band edges are the crystal's own, and leave out the face's states in the gap, which either side may hold.", "The cut parts a slightly buckled plane of atoms, and a face that ends in the whole plane can have very different values.", "The cut breaks 15.3 K–O (2.93 to 2.97 Å) and 5.1 Al–O (1.74 Å) bonds per nm², for the two new faces together.", "The slab's two sides differ, so its energy and stress are their means, and any pair of numbers is in the order of the terminations.", "The slab is bare and stoichiometric. A learned potential (PET-OMat) chose its cut and starting positions, from which r²SCAN relaxed it, with its middle held. A reconstruction may have been missed.", "The remaining notes are on the crystal's structure and ground state.", "The gap in r²SCAN is typically 20 to 30% too narrow, by our tests."], "values": {"mean_surface_energy_J_per_m2": 1.5, "ionisation_energy_eV": [7.54, 8.05], "electron_affinity_eV": [2.32, 2.82], "ionisation_energy_hse06_eV": [8.37, 8.88], "electron_affinity_hse06_eV": [2.02, 2.54], "filled_surface_states_above_valence_top_eV": 1.76, "empty_surface_states_below_conduction_bottom_eV": 0.32, "mean_tensile_surface_stress_averaged_over_directions_N_per_m": 0.8, "outer_atoms_move_out_from_slab_middle_A": [{"O": -0.23}, {"O": -0.1}]}, "structure": {"cell": {"a": 5.147, "c": 8.774}, "sites": [["K", "2a", 0, 0, 0], ["Al", "2b", "1/3", "2/3", 0.1929], ["Si", "2b", "1/3", "2/3", 0.8107], ["O", "2b", "1/3", "2/3", 0.9951], ["O", "6c", 0.0149, 0.3909, 0.7526]], "relaxed_in": "r²SCAN", "starting_structure": "a measured one from the Crystallography Open Database", "slab": {"atoms": 84, "thickness_A": 15.4, "surface_cell": {"a": 8.77, "b": 8.92, "gamma": 90.0}}}, "ground_state": {"method": "r²SCAN", "program": "dft", "energy_above_hull_meV_per_atom": 0, "magnetic_order": "none"}, "run_times": {"this_property": ["The learned potential PET-OMat, first guess at the structure, which DFT may not use (14 atoms): 11 s on 4 vCPUs (AMD EPYC).", "The learned potential PET-OMat, screening and relaxations of candidate slabs, 5 runs (at most 128 atoms): from 1.9 min (1 face) to 14 min (13 faces) on 16 vCPUs (AMD EPYC), summing to 34 min.", "r²SCAN single point, 20 runs: from 8 s (42 atoms, 16 k-points, cell with vacuum) to 7.6 min (140 atoms, 33 k-points, cell with vacuum) on 16 vCPUs (AMD EPYC), summing to 35 min.", "r²SCAN single point, 6 runs: from 7 s (14 atoms, 48 k-points) to 42 s (28 atoms, 56 k-points) on 4 vCPUs (AMD EPYC), summing to 1.8 min.", "r²SCAN relaxation in a fixed cell, 7 runs (cell with vacuum): from 21 s (42 atoms, 8 k-points, 5 steps) to 7.6 min (140 atoms, 14 k-points, 8 steps) on 16 vCPUs (AMD EPYC), summing to 14 min.", "r²SCAN single point with band energies, 2 runs (cell with vacuum): 79 s (70 atoms, 12 k-points, bands at 29 k-points) and 87 s (84 atoms, 9 k-points, bands at 16 k-points) on 16 vCPUs (AMD EPYC).", "r²SCAN single point with band energies (14 atoms, 48 k-points, bands at 1 k-point): 7 s on 4 vCPUs (AMD EPYC).", "HSE06 single point, 2 runs: 11 s (14 atoms, 48 k-points) and 58 s (56 atoms, 4 k-points, cell with vacuum) on 16 vCPUs (AMD EPYC).", "Together these used 23 vCPU-hours.", "These runs were for 6 cuts of its faces together."]}}